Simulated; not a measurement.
{"formula": "Na2ZnGe2Se6", "space_group": "I4/mcm", "property": "relaxed structure and ground state", "method": {"name": "PBE+D3", "program": "dft", "in_general": "The crystal is relaxed with density functional theory in a plane-wave PAW code, using PBE+D3, with spin. That is PBE, a GGA functional, with the D3(BJ) correction for dispersion forces. DFT starts from a learned potential's guess (PET-MAD or PET-OMat) where that lies near the starting structure, and from the starting structure too where the guess goes far. A few collinear magnetic orders are tried wherever a moment survives, and the relaxation keeps the starting symmetry unless such an order lowers it. All this is at 0 K, for perfectly ordered crystals, without zero-point energy, spin–orbit coupling or a Hubbard U."}, "structure": {"cell": {"a": 7.665, "c": 18.68}, "sites": [["Na", "8f", 0, 0, 0.113], ["Zn", "4b", 0, 0.5, 0.25], ["Ge", "8g", 0, 0.5, 0.0859], ["Se", "8h", 0.1681, 0.6681, 0], ["Se", "16l", 0.1732, 0.6732, 0.3375]], "relaxed_in": "PBE+D3", "starting_structure": "a measured one from the Crystallography Open Database", "before_relaxation": {"space_group": "I4/mcm", "cell": {"a": 7.757, "c": 18.734}, "sites": [["Na", "8f", 0, 0, 0.1171], ["Zn", "4b", 0, 0.5, 0.25], ["Ge", "8g", 0, 0.5, 0.0853], ["Se", "8h", 0.1623, 0.6623, 0], ["Se", "16l", 0.1683, 0.6683, 0.3386]]}}, "values": {"volume_Å3_per_atom": 24.94, "density_g_per_cm3": 4.42, "formation_energy_eV_per_atom": -0.607, "band_gap_eV": 1.15, "least_direct_gap_eV": 1.26, "magnetic_order": "none"}, "measured": ["Measured at an unlisted temperature: a = 7.757 Å and c = 18.734 Å (Zhou et al., Dalton Transactions, 2016; COD 7038847). The relaxed volume is 2.6% smaller. In the measured cell, the relaxed fractional coordinates put every atom within 0.08 Å of its measured place."], "notes_on_the_results": {"notes": ["Relaxed Na₂ZnGe₂Se₆: space group I4/mcm, 22 atoms in the primitive cell, 24.94 Å³ per atom, 4.42 g/cm³", "Neighbours: Na has 8 Se (4 at 2.98 and 4 at 3.55 Å). Zn has 4 Se at 2.49 Å [ZnSe₄ tetrahedron, angles 98 to 116°]. Ge has 4 Se (2 at 2.36 and 2 at 2.43 Å) [GeSe₄ tetrahedron, angles 97 to 114°]. Se1 has 2 Ge at 2.43 Å (83° apart) and 4 Na at 3.55 Å. Se2 has 1 Ge at 2.36 Å, 1 Zn at 2.49 Å (Ge–Se–Zn 78°) and 2 Na at 2.98 Å. The shortest Zn–Ge distance is 3.07 Å, Ge–Ge 3.21 Å and Na–Ge 3.87 Å.", "Formation energy: −0.607 eV per atom, from bcc Na (space group Im-3m), hcp Zn (space group P6_3/mmc), Ge (space group Fd-3m) and trigonal Se (space group P3_121).", "Magnetism: no moments survive from a start with parallel spins.", "Band gap (PBE+D3): 1.15 eV, indirect, from a point near k = (0.22, 0.22, 0) to the zone-boundary point k = (0, 0, 1). The least direct gap is 1.26 eV, at the zone-boundary point k = (0, 0, 1). Here k is in the reciprocal axes of the conventional cell."]}, "run_times": {"this_calculation": ["PBE+D3 single point, 2 runs (22 atoms): 17 s (16 k-points, spin-polarised) and 21 s (75 k-points) on 4 vCPUs (AMD EPYC).", "PBE+D3 relaxation (22 atoms, 16 k-points, 6 steps): 27 s on 4 vCPUs (AMD EPYC).", "PBE+D3 single point with band energies, 2 runs (22 atoms, 3×3×3 k-mesh): 11 s (bands at 31 k-points) and 13 s (bands at 41 k-points) on 16 vCPUs (Intel Xeon).", "PBE+D3 single point with band energies (22 atoms, 3×3×3 k-mesh, bands at 10 k-points): 20 s on 4 vCPUs (AMD EPYC).", "s-dftd3, D3 dispersion energies at several volumes (22 atoms): 1 s on 4 vCPUs (Intel Xeon).", "Together these used 12 vCPU-minutes."]}}